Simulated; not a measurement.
{"formula": "CaGe3S4", "space_group": "Cmcm", "property": "orbital make-up of the electronic states", "method": {"name": "r²SCAN, with Löwdin's projections of the states", "program": "our DFT code", "known_error": "In our tests on 61 crystals, our DFT code and VASP agreed within 0.05 eV on a centre and 1 point on a share nine times in ten, but another choice of orbitals often changes a share by 10 to 60% of itself, and typically moves a centre by 0.1 eV, or by 0.3 for an early metal's d and 0.7 for a metal's p."}, "notes": ["Our DFT code projects the states on free atoms' orbitals, made orthogonal by Löwdin's method, and our own script averages over energy, so counts and shares are approximate.", "A shell's centre is the mean energy of the middle 80% of its filled states, over all its element's atoms, and its marks are the means around their 10% and 90% points. Its count includes its share of the bonds, so a formally empty shell has one too.", "Energies are from the valence-band top, and states are counted down to −17 eV. A shell may have gaps between its marks, so its centre is a mean and needn't be a level. Weight in a distant band can pull a mark far out, and the centre too.", "The shares of the highest filled and the lowest empty state are means over any states that are degenerate with them. Those within 0.3 eV can differ, since a flatter band nearby can outweigh that state.", "The rest of the states lies in shells that aren't named, such as most elements' outer s, or in no orbital, as between the atoms. Most metals' empty p shells aren't projected on, so their neighbours' counts and shares take in part of that weight.", "The empty d shell of Ca is projected on for the shares, and not for the counts.", "The d shell of Ca is wide enough to take in part of the neighbours' states, so its weight in the filled states can be too high."], "values": {"filled_shells": {"Ge 4s": {"electrons_per_atom": 1.9, "centre_eV": -7.07, "lower_mark_eV": -11.7, "upper_mark_eV": -1.3}, "Ge 4p": {"electrons_per_atom": 1.9, "centre_eV": null, "lower_mark_eV": null, "upper_mark_eV": -1.7}, "S 3p": {"electrons_per_atom": 4.7, "centre_eV": -3.55, "lower_mark_eV": -6.7, "upper_mark_eV": -1.5}}, "shares_within_0.3_eV_of_the_valence_band_top_percent": {"S 3p": 48, "Ge 4s": 33, "Ge 4p": 11, "Ca 3d": 6, "the rest": 2}, "shares_within_0.3_eV_of_the_conduction_band_bottom_percent": {"Ge 4p": 78, "S 3p": 3, "Ca 3d": 1, "Ge 4s": 1, "the rest": 16}, "shares_of_the_highest_filled_state_percent": {"S 3p": 52, "Ge 4s": 37, "Ca 3d": 7, "Ge 4p": 3, "the rest": 1}, "shares_of_the_lowest_empty_state_percent": {"Ge 4p": 79, "S 3p": 1, "the rest": 19}}, "structure": {"cell": {"a": 7.726, "b": 8.244, "c": 11.128}, "sites": [["Ca", "4c", 0, 0.2416, 0.25], ["Ge", "4c", 0, 0.7813, 0.25], ["Ge", "8e", 0.2794, 0, 0], ["S", "8f", 0, 0.2879, 0.5033], ["S", "8g", 0.2364, 0.9798, 0.25]], "relaxed_in": "r²SCAN", "starting_structure": "a calculated one from the Open Quantum Materials Database"}, "ground_state": {"method": "r²SCAN", "program": "our DFT code", "energy_above_hull_meV_per_atom": 122, "magnetic_order": "none"}, "notes_on_the_results": {"notes": ["Part of Ge 4p lies far down, among the s bands, which pull its lower mark down to −13.5 eV, and can pull its centre too, which comes out at −4.98 eV, so neither is given as a value.", "The remaining notes are on the crystal's structure and ground state.", "At its size, the gap in r²SCAN is typically 20 to 40% too narrow, by our tests, and can be under half the real one."]}, "run_times": {"this_property": ["Our DFT code, r²SCAN single point with density of states, 2 runs (16 atoms, 75 k-points, 500-point k-mesh for the density of states): 24 to 26 s each on 16 vCPUs (AMD EPYC).", "Of these, the runs added for the analysis of the shells (methods run: r²SCAN) used 6.9 vCPU-minutes.", "Of these, the runs added for the analysis of the band edges (methods run: r²SCAN) used 6.4 vCPU-minutes.", "A calculation may also rest on runs that weren't added for it."]}}